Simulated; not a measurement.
{"formula": "Ir3PtB3", "space_group": "R-3", "property": "Bader charges", "method": {"name": "r²SCAN, with Bader's analysis of the density", "program": "our DFT code", "known_error": "In our tests on over 100 crystals, our DFT code's and VASP's mean charges of an element differed by 0.01 e in the median, and by about 0.3 e at most, in perchlorates, where our DFT code's match a calculation with all the electrons."}, "notes": ["A Bader charge is not an oxidation state: in a salt it's usually smaller, and in an alloy it also counts how the atoms share the space.", "Our own script averages the atoms' charges, and gives any maximum of the density on a bond between two like atoms of a non-metal or metalloid to those atoms.", "Electrons between the atoms, as in an electride, count as an atom's unless the density has a maximum there.", "The values leave out spin–orbit coupling."], "structure": {"cell": {"a": 6.083, "c": 16.222}, "sites": [["Ir", "18f", 0.0128, 0.3111, 0.1106], ["Pt", "6c", 0, 0, 0.3313], ["B", "18f", 0.0151, 0.3695, 0.9152]], "relaxed_in": "r²SCAN", "starting_structure": "a calculated one from the Alexandria database"}, "values": {"mean_charges_e": {"Ir": -0.34, "Pt": -0.18, "B": 0.4}, "mean_basin_volumes_Å3": {"Ir": 17.1, "Pt": 15.9, "B": 6.5}}, "ground_state": {"method": "r²SCAN", "program": "our DFT code", "energy_above_hull_meV_per_atom": 93, "magnetic_order": "none"}, "run_times": {"this_property": ["Our DFT code, r²SCAN single point with Bader charges (14 atoms, 8×8×8 k-mesh): 26 s on 16 vCPUs (Intel Xeon)."]}}